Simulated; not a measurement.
{"material": "amorphous Ni₅₀Mo₃₂W₁₈", "nominal_atomic_percent": {"Mo": 32.0, "Ni": 50.0, "W": 18.0}, "how_its_cells_were_made": "The learned potential PET-MAD-S 1.6 cooled 6 melts of about 100 atoms (starting temperature 2000 to 2300 K) at 16 to 140 K/ps, with its pressure corrected to DFT's, to 45% of their starting temperature, and then to 300 K in a few ps. VASP, in r²SCAN at one k-point, without spin, then relaxed each glass's atoms and volume at 0 K. So fast a quench leaves more disorder than a real glass has, and the composition may really crystallise or unmix.", "cells": 6, "density": {"method": "The volume that VASP's r²SCAN gave after the learned potential's quench.", "known_error": "Against 31 measured amorphous metals it was 3% high on average, and its root-mean-square error in a change was 9%.", "g_per_cm3": 11.7}, "resistivity": {"method": "Calculated by the Kubo–Greenwood formula, in r²SCAN without spin, by our plane-wave PAW DFT code, at 500 eV on a shifted 3×3×3 mesh. The formula's delta function is broadened to a half-width of 0.1 eV at 1/e of its height. The cells' conductivities are averaged over the axes and then over the cells. The structure is VASP's relaxed one, with no thermal motion, so the temperature enters only by the Fermi function. Spin–orbit coupling, localisation beyond the cell, and a real sample's impurities, voids and surfaces are left out.", "known_error": "It narrowly missed our bar on 93 measured amorphous metals with under 40% of Mn, Fe and Co. It was about 10% low on average, and the root-mean-square error of the logarithm was 26% (32% among films), against 53% for one constant. By a split made afterwards, the 71 that are based on transition metals give 21% against 28%, with 83% of clearly different pairs in the right order, where our bar is 85%. All ten that measure over 300 µΩ cm came out at 0.4 to 0.7 of that. Only one of the 93 held nitrogen, and none was a boride or phosphide of an early transition metal.", "numerical_tests": "In tests on other cells, a 4×4×4 mesh moved seven resistivities by −2 to +7%. In PBEsol, 200 atoms moved three glasses' by about 1%, and raised a better conductor's by 19%. Our own sum on VASP's matrix elements agreed within 3% in three cells, in r²SCAN and PBEsol.", "cautions": ["Some of these results are doubtful; see the notes after them."], "at_300_k_microohm_cm": 125.0, "its_standard_error_over_the_cells": 3.0, "by_cell_microohm_cm": {"1": 132.0, "2": 119.0, "3": 136.0, "4": 127.0, "5": 123.0, "6": 113.0}, "at_other_broadenings_microohm_cm": {"0.05 eV": 127.0, "0.2 eV": 123.0, "0.4 eV": 119.0}, "notes_on_the_results": {"cautions": ["In cell 4, Bragg reflections are stronger than in most of our glasses, and such partial order can lower the resistivity.", "In cells 1 and 3, the program found no broadening at which the conductivity is level at 300 K.", "Among the checked alloys that were calculated at 100 to 200 µΩ cm, one constant did as well as this method (22%), so a small difference from another such alloy may not be real."]}}, "thermal_conductivity": {"method": "The electrons' part is from the same Kubo–Greenwood sums, in r²SCAN without spin, by our plane-wave PAW DFT code. The vibrations' part is by the harmonic theory of Allen and Feldman, in r²SCAN without spin, by our plane-wave PAW DFT code. That relaxed the atoms of cells 1 and 2 again, and found the force constants by perturbation theory, at 500 eV and Γ with the levels smeared by 0.2 eV. They were interpolated to 4×4×4 wavevectors, and the theory's delta function was given a standard deviation of 0.57 meV. The structure is frozen at every temperature. Anharmonicity and the long free paths of sound waves are left out.", "known_error": "It failed our check on 17 totals from laboratories, with a root-mean-square error of the logarithm of 44%, against 42% for a guess from one resistivity for all. Without one paper's three Fe–Sn films, whose values are indirect, those are 27 and 39%. By a split made afterwards, the seven non-magnetic ones, all bulk glasses of Zr or Pd, give 9 and 15%, but are too few to judge by. The electrons' part has the resistivity's error. In five non-magnetic glasses the vibrations' part was 0.4 to 0.8 of what the measured total leaves after the Wiedemann–Franz law. Only room temperature was compared.", "total_at_300_k_w_per_m_k": 6.6, "electrons_part_at_300_k_w_per_m_k": 5.9, "their_lorenz_number_v2_per_k2": 2.45e-08, "vibrations_part_at_300_k_w_per_m_k": 0.7, "total_by_temperature_w_per_m_k": {"100 K": 2.49, "150 K": 3.58, "200 K": 4.6, "250 K": 5.61, "300 K": 6.6, "400 K": 8.59, "500 K": 10.6, "600 K": 12.6}}, "thermopower": {"method": "The same Kubo–Greenwood sums, in r²SCAN without spin, by our plane-wave PAW DFT code.", "known_error": "It isn't converged in the mesh or the broadening, and halving or doubling that flipped its sign in about a third of 270 alloys. In three papers' nine glasses, eight of them based on Ca or Ga, its sign was right, and its root-mean-square error was 4 µV/K, against 6 for guessing zero. It didn't follow their changes with composition.", "at_300_k_microvolt_per_k": 2.0, "its_standard_error_over_the_cells": 0.9, "at_other_broadenings_microvolt_per_k": {"0.05 eV": 1.9, "0.2 eV": 1.6}}, "density_of_states": {"method": "Our sums over the same levels, in r²SCAN without spin, by our plane-wave PAW DFT code, each broadened by exp(−x²/s²) with s = 0.15 eV, and counting both spins.", "known_error": "It wasn't checked against measurements. A measured Sommerfeld coefficient is larger than the bare one, by the electrons' coupling to vibrations and spins.", "at_the_fermi_level_per_ev_and_atom": 0.88, "bare_sommerfeld_coefficient_mj_per_k2_and_mole_of_atoms": 2.1, "by_depth_below_the_fermi_level_per_ev_and_atom": {"0.5 eV": 1.18, "1 eV": 1.47, "1.5 eV": 1.71, "2 eV": 1.71, "2.5 eV": 1.77, "3 eV": 1.84, "3.5 eV": 1.62, "4 eV": 1.13, "4.5 eV": 0.96, "5 eV": 0.86, "5.5 eV": 0.54, "6 eV": 0.26, "6.5 eV": 0.15, "7 eV": 0.13, "7.5 eV": 0.09, "8 eV": 0.07}}, "thermodynamics": {"method": "Our harmonic sums over the modes of cells 1 and 2, in r²SCAN without spin, by our plane-wave PAW DFT code, at constant volume and with no part for electrons or spins.", "known_error": "They weren't checked against measurements. They leave out anharmonicity, expansion, the glass transition and the configurational entropy.", "heat_capacity_j_per_g_k": {"100 K": 0.162, "150 K": 0.209, "200 K": 0.231, "250 K": 0.243, "300 K": 0.25, "400 K": 0.258, "500 K": 0.261, "600 K": 0.263}, "vibrational_entropy_at_300_k_j_per_k_and_mole_of_atoms": 32.8, "zero_point_energy_mev_per_atom": 32.6}, "notes_on_the_results": {"remarks": ["2 of the 6 melts showed Bragg peaks at first, and ended amorphous only when cooled again, faster."]}, "run_times": ["r²SCAN ground state and Kubo–Greenwood sums in our DFT code, 6 runs (100 atoms): 282 to 306 s each on 16 vCPUs (AMD EPYC).", "r²SCAN relaxation, perturbation theory and Allen–Feldman sums in our DFT code, 2 runs (100 atoms): 925 to 961 s each on 16 vCPUs (AMD EPYC)."]}